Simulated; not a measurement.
{"formula": "YSc6S8", "space_group": "Fm-3m", "property": "phonon-limited electrical resistivity", "method": {"name": "Harmonic phonons and their coupling to the electrons by linear response in r²SCAN, without spin–orbit coupling, and then the Boltzmann equation, whose result our own script scales to the converged plasma energy", "program": "dft", "known_error": "In our tests it gave 0.35 to 1.6 times the measured resistivities of 37 compounds, and typically 0.85 times."}, "notes": ["Y and Sc are ordered here on sites with like surroundings, over which a real sample may mix them at random. The resistivity is the ordered model's. Scattering by disorder is left out, and can far outweigh the phonons', so the disordered alloy's may be many times higher.", "The mesh of phonons stands for a supercell 15 Å wide. The electrons' smearing of 0.4 eV, with which the phonons were calculated, can hide a weak charge-density wave. For the sums over the Fermi surface, the phonons and their coupling were interpolated onto a much denser mesh.", "The wire is a square one along an edge of the cubic cell, whose walls scatter every electron diffusely. Wires in other directions may differ: in our two tests on cubic metals, they gave up to 7% more in NiAl, and about twice as much in ReO₃.", "In our tests on 20 superconductors, λ in r²SCAN was typically 1.5 times the value inferred from experiment."], "caution": "Some of these results are doubtful; see the notes after them.", "values": {"resistivity_300K_microohm_cm": 34, "resistivity_rise_300K_percent_per_K": 0.37, "resistivity_77K_microohm_cm": 4.7, "resistivity_of_8nm_wire_along_best_of_three_axes_300K_microohm_cm": 44, "current_weighted_mean_free_path_300K_nm": 4.7, "drude_lifetime_300K_fs": 7.3, "electronic_thermal_conductivity_by_wiedemann_franz_300K_W_per_m_K": 22, "plasma_energy_eV": 4.4, "root_mean_square_fermi_speed_1e6_m_per_s": 0.62, "states_of_both_spins_at_fermi_level_per_eV_per_atom": 0.37, "electron_phonon_coupling_lambda": 0.43, "transport_electron_phonon_coupling": 0.59, "phonon_energy_below_which_half_of_the_transport_coupling_lies_meV": 18, "phonon_energy_below_which_half_of_the_resistivity_at_77K_lies_meV": 17}, "structure": {"cell": {"a": 10.458}, "sites": [["Y", "4a", 0, 0, 0], ["Sc", "24d", 0, 0.25, 0.25], ["S", "8c", 0.25, 0.25, 0.25], ["S", "24e", 0.2576, 0, 0]], "relaxed_in": "r²SCAN", "starting_structure": "a calculated one from the Alexandria database"}, "ground_state": {"method": "r²SCAN", "program": "dft", "energy_above_hull_meV_per_atom": 28, "magnetic_order": "none"}, "notes_on_the_results": {"notes": ["In μΩ cm, the resistivity is 1207 times the transport coupling, λ_tr, over the square of the plasma energy in eV, times 0.94 for how fully 300 K excites the phonons, and times 0.99 for the rest: the current favours the states that scatter least, and the bands change within kT of the Fermi level. The rise with temperature and the value at 77 K are by Ziman's formula, which at 77 K lay 10 to 80% above the full Boltzmann equation in our tests.", "The mean free path isn't scaled to the converged plasma energy, and its convergence with the mesh for the Fermi surface wasn't checked. With an eighth of the points on the mesh for the Fermi surface, the resistivity comes out 4% lower, and the wire's differs by 3%. The full mesh's density of states is within 3% of the converged one. The phonons' own mesh wasn't refined."]}, "run_times": {"this_property": ["r²SCAN single point, 2 runs (15 atoms): 3 s (3×3×3 k-mesh) and 6 s (7×7×7 k-mesh) on 4 vCPUs (AMD EPYC).", "r²SCAN relaxation (15 atoms, 5×5×5 k-mesh, 2 steps): 5 s on 4 vCPUs (AMD EPYC).", "r²SCAN DFPT electron–phonon coupling with its ground state, Boltzmann resistivity and Eliashberg equations (15 atoms, 4×4×4 k-mesh, 2×2×2 q-mesh, 12×12×12 fine k- and q-mesh): 27 min on 16 vCPUs (Intel Xeon).", "Together these used 7.2 vCPU-hours."]}}